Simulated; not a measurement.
{"title": "Selective deposition: binding and first reactions of MoCp₂H₂ [bis(cyclopentadienyl)dihydridomolybdenum] on bare Co(0001)", "notation": "A star marks what is bound to the surface. Cp is cyclopentadienyl.", "series": [{"series": "Selective deposition: MoCp₂H₂ [bis(cyclopentadienyl)dihydridomolybdenum] on each surface", "what_changes": "the surface"}, {"series": "Selective deposition: each precursor on bare Co(0001)", "what_changes": "the precursor"}], "method": {"slab": "The slab was cut from the bulk crystal, with 4 atomic layers. The lowest 2 are held at the bulk's places. For this record DFT relaxed all but the 32 held atoms of the slab's 64 (Co₆₄), in a periodic cell of 9.85 by 9.85 Å at 120° (0.84 nm²) that is 27.5 Å high.", "dft": "Plane-wave PAW DFT in our DFT code, with a cutoff of 510 eV (around which the plane waves fade out), a 3×3 mesh of k-points shifted from Γ by 0.5 and 0.5 of a step, Gaussian smearing of 0.2 eV and a dipole correction. Each gas is one molecule in a box, at the same cutoff. Structures were converged on r²SCAN+rVV10's own forces, to 0.03 eV/Å unless a doubt says otherwise, by our optimiser, in which a learned potential only chooses the next point. Each energy is then a single point with a search for lower electronic states, magnetic ones included. That search keeps the slab's magnetic order.", "search_for_poses": "Poses of the whole molecule were proposed by the learned potential PET-MAD-S 1.6.0, the learned potential PET-OMat-S 1.0.0 and another learned potential, from 320 starts and by brief heating. DFT relaxed 7 of the lowest. The bound state is the lowest that stayed whole, of those and of the reactions' own starts, and a lower one may exist.", "search_for_reactions": "The sorts of reaction were chosen by rule, from the molecule's groups and the face's sites. Each was searched with the potential PET-OMat (PET-OMat-S 1.0, learned from PBE with spin), with D3(BJ) added, from many docked starts at a few sites of each kind and from the lowest poses, by climbing from half-made bonds and by driving them. DFT followed the likeliest paths of the likeliest sorts, going by their tops and by how firmly their products are held. A product is its own path's, and a lower one may lie at another site. A saddle has a negative curvature in DFT, and was followed down on both sides. No barrier was searched for between the gas, the bound state and a path's own start. A lower path, or another reaction altogether, may exist.", "warnings": "The optimiser's points go through the program's interface for dynamics, which can warn of a trajectory's energy whenever the search jumps to an unrelated structure. A real change of electronic state at a given structure shows against its single point, and is then listed as a doubt.", "states": "All of these are r²SCAN+rVV10's, unless a key names another method. An atom's number is its place in the cell, and a bonded neighbour is any atom within about 1.3 times the sum of the covalent radii, which at a saddle can be a mere contact. Energies count from the surface before the step, with any arriving gas far away. An imaginary wavenumber is from DFT's curvature along a direction that the optimiser's model gave, so its size is a lower limit. Atoms' moments are Hirshfeld's. Where a molecule has no bound empty level, its LUMO is a state of its box. A d band's centre is taken from 10 eV below the Fermi level to 5 eV above. The dipole is the whole cell's, and is positive where its positive end is on top. Lists of vibrations hold the other atoms still, and so can give a smaller imaginary one. Positions are those of the molecule and the atoms that hold it, with the vacuum along +z."}, "known_errors": ["This method's transition states missed our check against measurements: r²SCAN+rVV10 put 18 of 19, mostly of small molecules on silicon and metals, lower against the gas than experiments do, and was off by 0.38 eV on average (76% of their mean size, or 3.7 decades in a rate at 250 °C), and rev-vdW-DF2 by 0.30 eV (59%). A second check judged r²SCAN+rVV10's mean errors by pass marks that we fixed beforehand. Its measurements are mostly of small molecules, and its desorptions mostly of weakly bound ones, near 200 K. The 55 free-energy barriers to desorption from metals were 22% off, mostly too high, which passes, but is no better than guessing one value for all (rev-vdW-DF2 was 30% off, mostly too low, and misses). Without Au and Ag r²SCAN+rVV10's error is 32%, which would miss. The 31 on bare oxides and graphite were 18% off, which passes (rev-vdW-DF2 was 29% off, and misses). The 20 prefactors of desorption were 1.5 decades off, mostly too high, which only just passes, but is no better than guessing one value for all. The 16 free-energy barriers to a first reaction on metals were 26% off, mostly too low, which misses (rev-vdW-DF2 was 26% off, mostly too low, and misses). The 14 free-energy barriers to a layer's decomposition on metals were 51% off, mostly too high, which misses, and is no better than guessing one value for all (rev-vdW-DF2 was 50% off, and misses). The worst was four times too high, in a perfect layer that left its fragments no free site, and 3 more layers gave no value. The 10 chances that a precursor reacts at a collision were 4.2 decades off, too high in 8, which misses, and is no better than guessing one value for all (rev-vdW-DF2 was 4.0 decades off, too high in 8, and misses). About half of those references are our estimates from the dose that saturates a face, whereas the calculation is for its best site. The 12 chances that H₂ or CH₄ reacts at a collision with a metal were 1.6 decades off, too high in 12, which passes (rev-vdW-DF2 was 1.0 decades off, too high in 10, and passes). The 43 full layers' densities were 27% off, which misses. On metals the outcome was right for 42 of 43 molecules that react on heating, and 18 of 27 that leave whole, which misses. Another 5 of its slowest cases hadn't ended. No rate was checked for a precursor of Mo, Ru or Hf, on a native oxide, or for any precursor on a layer.", "In r²SCAN+rVV10, 39 bound states moved by 0.02 eV on average (1% of the binding), and by 0.2 eV at most. The tops of 34 fastest reactions moved by 0.11 eV (11% of the barrier): four were lower by 0.1 to 0.5 eV, and three were higher, the worst by 0.8 and 1.2 eV. Once a slower reaction's top fell by 0.5 eV, which made it the fastest. Both searches share their potentials and their rules for sites, so they can miss the same path.", "Four cases with cobalt's spin, three of them on its oxide, were repeated in VASP as r²SCAN+rVV10 single points. Of their 14 energies, 12 agree within 0.03 eV (by 1% of their mean size, on average). The other two are 0.4 and 1.1 eV higher in VASP (32% and 24%), which kept another spin in the first, and probably another electronic state in the second. Two repeats on the metal didn't finish.", "Outside the rates, energies are electronic ones, extrapolated to no smearing, with no zero-point, thermal or entropy terms and no spin–orbit coupling. They hold for this slab and coverage, and the slab's size wasn't varied for this case.", "The face is one ideal slab, without steps, defects or impurities other than any that its description names, and it carries one such molecule in each cell.", "These are calculated steps on ideal slabs, and no forecast of whether or where a film grows, even where the methods agree. A rule that we built on such steps called 22 of 50 published cases of selective deposition rightly (44%), where always saying “no selectivity” gets 25."], "doubts": ["Some of these results are doubtful; see the notes after them."], "binding": {"value": {"quantity": "adsorption energy, which is negative where it binds. With its sign turned it's the barrier to desorption, if none lies in the way of adsorption", "eV": {"r²SCAN+rVV10": -2.04, "optB88-vdW": -2.01, "rev-vdW-DF2": -2.06, "RPBE": 0.26}}, "relaxed_poses_above_the_lowest_in_r²SCAN+rVV10_eV": "0.00, 0.13, 0.13, 0.13, 0.39, 0.47, 0.47. These are the relaxations' own energies, before any search for a lower magnetic state.", "held_by": "3 bonds between its Mo and the face's Co and 5 bonds between its C and the face's Co", "shortest_distances_Å": {"its Mo to the face's Co": 2.54, "its C to the face's Co": 2.06}, "its_most_stretched_bond": "Mo–C, by 74%", "states": {"the surface alone": {"bonded_neighbours_Å": {"Co59": "9 Co at 2.39 to 2.46", "Co63": "9 Co at 2.39 to 2.46"}, "bader_charges_e": {"Co59": -0.02, "Co63": -0.02}, "moments_muB": {"cell": 114.57, "Co59": 1.8, "Co63": 1.8}, "work_function_eV": 5.11, "d_band_centres_from_the_fermi_level_eV": {"Co59": -1.72, "Co63": -1.72}, "cell's_moment_by_method_muB": {"r²SCAN+rVV10": 114.6, "rev-vdW-DF2": 106.6, "optB88-vdW": 106.2, "RPBE": 107.5}, "dipole_e_Å": 0.02}, "the free molecule": {"bonded_neighbours_Å": {"Mo65": "H86 1.68, H87 1.68, 10 C at 2.23 to 2.34"}, "bader_charges_e": {"Mo65": 1.34}, "homo_lumo_gap_eV": {"r²SCAN+rVV10": 3.4}}, "the bound molecule": {"bonded_neighbours_Å": {"Co59": "9 Co at 2.34 to 2.49, Mo65 2.54", "Co63": "H87 1.75, 9 Co at 2.44 to 2.50, Mo65 2.62", "Mo65": "H86 1.88, H87 1.88, C78 2.34, C79 2.34, C69 2.36, C70 2.36, C77 2.37, C80 2.37, C76 2.38, Co59 2.54, Co63 2.62, Co58 2.62"}, "bader_charges_e": {"Co59": -0.03, "Co63": 0.01, "Mo65": 1.13, "sum over the atoms from the gas": -0.72}, "moments_muB": {"cell": 114.46, "Co59": 1.75, "Co63": 1.71, "Mo65": 0.07}, "work_function_eV": 3.43, "dipole_e_Å": 0.8}}, "vibrations": {"method": "r²SCAN+rVV10, harmonic, with imaginary wavenumbers written as negative", "moving_atoms": "C10H12Mo", "zero_point_energy_less_the_reactants_eV": -0.19, "wavenumbers_per_cm": [3235, 3228, 3218, 3210, 3204, 3171, 3159, 3130, 3129, 2683, 1454, 1452, 1392, 1383, 1382, 1321, 1281, 1279, 1272, 1199, 1151, 1136, 1132, 1095, 1085, 1070, 1046, 1038, 1027, 1022, 1021, 978, 934, 932, 923, 912, 892, 859, 849, 838, 830, 805, 805, 802, 750, 742, 691, 686, 652, 640, 599, 595, 561, 560, 363, 339, 315, 302, 300, 252, 217, 192, 162, 138, 122, 100, 59, 48, 31]}, "positions_Å": "Co55 -3.69 13.49 12.08; Co56 -4.92 15.64 12.03; Co58 -0.02 11.37 12.08; Co59 -1.25 13.52 11.90; Co60 -2.44 15.65 12.08; Co63 1.23 13.53 12.08; Mo65 -0.24 12.95 14.17; C66 -2.48 15.61 14.14; C67 -3.74 14.97 13.75; C68 -3.66 13.56 14.15; C69 -2.43 13.39 14.93; C70 -1.71 14.63 14.93; H71 -2.47 16.65 14.46; H72 -4.70 15.52 13.90; H73 -4.55 13.03 14.47; H74 -2.47 12.71 15.77; H75 -1.14 15.01 15.77; C76 0.02 12.82 16.53; C77 -0.02 11.50 16.02; C78 1.12 11.33 15.18; C79 1.84 12.56 15.18; C80 1.15 13.48 16.01; H81 -0.73 13.26 17.18; H82 -0.77 10.75 16.22; H83 1.39 10.44 14.65; H84 2.75 12.74 14.63; H85 1.44 14.50 16.20; H86 -1.14 11.48 13.42; H87 0.59 14.46 13.42"}, "reactions": [{"sort": "scission of its Mo–H bond", "equation": "MoCp₂H₂ → MoH(C₅H₅)₂* + H*", "reacting_bonds": {"where_the_path's_search_began": "with only the ligand brought to a Co atom bonded to nine Co", "bonds_to_break": ["Mo65–H86"], "pairs_that_the_search_drew_together": ["H86–Co57"]}, "outcome": "One saddle was found on the path. The product has a lower form, which a learned potential found and DFT relaxed, and the way to it wasn't calculated. The reaction energy is that form's.", "values": [{"quantity": "barrier, from the bound molecule to the highest saddle", "eV": {"r²SCAN+rVV10": 0.27, "optB88-vdW": 0.45, "rev-vdW-DF2": 0.35, "RPBE": 0.39}, "agreement": "The slab's 3 methods with dispersion span 0.18 eV, or 67% of r²SCAN+rVV10's value."}, {"quantity": "energy of the highest saddle, from the reactants apart", "eV": {"r²SCAN+rVV10": -1.77, "optB88-vdW": -1.56, "rev-vdW-DF2": -1.71, "RPBE": 0.65}}, {"quantity": "reaction energy with all the products on the surface, from the reactants apart", "eV": {"r²SCAN+rVV10": -2.1, "optB88-vdW": -1.91, "rev-vdW-DF2": -2.02, "RPBE": 0.38}}], "notes": ["In the potential, 2 of the 19 paths that were found reached the product with no saddle."], "states": [{"state": "the path's start", "is": "a minimum", "energy_eV": -1.95, "lengths_Å": {"Mo65–H86": 1.78, "H86–Co57": 1.68}, "bonded_neighbours_Å": {"Co57": "H86 1.68, 9 Co at 2.40 to 2.49, Mo65 2.74", "Mo65": "H87 1.78, H86 1.78, 8 C at 2.20 to 2.37, Co57 2.74, Co62 2.76, Co58 2.88", "H86": "Co57 1.68, Mo65 1.78"}, "bader_charges_e": {"Co57": -0.01, "Mo65": 1.26, "H86": -0.3, "sum over the atoms from the gas": -0.56}, "moments_muB": {"cell": 114.54, "Co57": 1.69, "Mo65": 0.08, "H86": -0.01}, "work_function_eV": 3.03, "dipole_e_Å": 0.99, "other_bonds_since_the_reactants": "Co54–C68, Co54–H73, Co57–Mo65, Co58–Mo65, Co58–C67, Co58–C68, Co59–C67, Co59–H72 and 2 more formed, and Mo65–C67 and Mo65–C68 parted"}, {"state": "the saddle", "is": "a saddle", "energy_eV": -1.77, "lengths_Å": {"Mo65–H86": 2.34, "H86–Co57": 1.65}, "imaginary_wavenumber_per_cm": 299, "bonded_neighbours_Å": {"Co57": "H86 1.65, 9 Co at 2.39 to 2.53, Mo65 2.57", "Mo65": "H87 1.76, 8 C at 2.23 to 2.42, Co57 2.57, Co62 2.78, Co58 2.80", "H86": "Co57 1.65"}, "bader_charges_e": {"Co57": -0.05, "Mo65": 1.19, "H86": -0.32, "sum over the atoms from the gas": -0.62}, "moments_muB": {"cell": 114.22, "Co57": 1.58, "Mo65": -0.06, "H86": -0.01}, "work_function_eV": 3.01, "dipole_e_Å": 1.0, "other_bonds_since_the_reactants": "Co54–C68, Co54–H73, Co58–Mo65, Co58–C67, Co58–C68, Co59–C67, Co59–H72, Co62–Mo65 and 1 more formed, and Mo65–C67 and Mo65–C68 parted"}, {"state": "the path's end", "is": "a minimum", "energy_eV": -1.83, "lengths_Å": {"Mo65–H86": 2.98, "H86–Co57": 1.72}, "bonded_neighbours_Å": {"Co57": "H86 1.72, 9 Co at 2.43 to 2.49, Mo65 2.66", "Mo65": "H87 1.78, 8 C at 2.23 to 2.41, Co62 2.61, Co57 2.66, Co58 2.78", "H86": "Co56 1.69, Co57 1.72, Co53 1.78"}, "bader_charges_e": {"Co57": 0.0, "Mo65": 1.15, "H86": -0.33, "sum over the atoms from the gas": -0.72}, "moments_muB": {"cell": 113.94, "Co57": 1.62, "Mo65": -0.15, "H86": -0.02}, "work_function_eV": 3.08, "dipole_e_Å": 0.96, "other_bonds_since_the_reactants": "Co53–H86, Co54–C68, Co54–H73, Co56–H86, Co57–Mo65, Co58–Mo65, Co58–C67, Co58–C68 and 4 more formed, and Mo65–C67 and Mo65–C68 parted"}, {"state": "the settled product", "bonded_neighbours_Å": {"Co57": "9 Co at 2.38 to 2.57, Mo65 2.42", "Mo65": "H87 1.91, C69 2.28, C70 2.36, C78 2.37, C77 2.37, C76 2.38, C79 2.38, C80 2.39, Co57 2.42, Co61 2.51, Co62 2.80, Co60 2.85", "H86": "Co56 1.73, Co52 1.74, Co51 1.75"}, "bader_charges_e": {"Co57": -0.14, "Mo65": 1.04, "H86": -0.37}, "moments_muB": {"cell": 114.83, "Co57": 1.67, "Mo65": 0.48, "H86": -0.01}, "work_function_eV": 3.41, "dipole_e_Å": 0.81}], "vibrations_at_its_top": {"method": "r²SCAN+rVV10, harmonic, with imaginary wavenumbers written as negative", "moving_atoms": "C10H12Mo", "zero_point_energy_less_the_reactants_eV": -0.24, "wavenumbers_per_cm": [3229, 3218, 3211, 3208, 3192, 3189, 3184, 2934, 2517, 2300, 1454, 1451, 1440, 1403, 1398, 1388, 1363, 1325, 1309, 1291, 1261, 1256, 1142, 1132, 1110, 1100, 1082, 1064, 1058, 1045, 1023, 986, 969, 935, 924, 911, 881, 855, 847, 843, 840, 827, 822, 818, 799, 778, 745, 638, 600, 594, 588, 537, 525, 365, 338, 330, 314, 309, 274, 219, 187, 163, 160, 115, 90, 74, 60, 51, -318]}, "positions_Å": {"the saddle": "Co54 2.42 2.78 12.02; Co57 6.17 0.70 12.01; Co58 4.92 2.89 12.23; Co59 3.73 5.04 12.03; Co62 7.37 2.84 12.06; Mo65 6.30 1.73 14.37; C66 5.26 3.75 15.01; C67 4.35 3.94 13.85; C68 3.52 2.73 13.77; C69 3.94 1.86 14.87; C70 4.78 2.62 15.73; H71 5.87 4.54 15.42; H72 3.79 4.93 13.85; H73 2.38 2.95 13.75; H74 3.42 0.95 15.16; H75 4.98 2.39 16.77; C76 7.40 1.64 16.45; C77 6.70 0.42 16.28; C78 7.25 -0.27 15.17; C79 8.30 0.54 14.65; C80 8.38 1.73 15.44; H81 7.21 2.39 17.20; H82 5.86 0.07 16.88; H83 6.94 -1.23 14.79; H84 9.07 0.21 13.94; H85 9.09 2.53 15.29; H86 5.19 0.06 13.17; H87 7.31 3.04 13.75", "the settled product": "Co51 8.66 5.01 12.01; Co52 2.46 -1.42 11.99; Co56 4.94 -1.40 12.06; Co57 6.10 0.72 11.96; Co58 4.84 2.77 12.07; Co59 3.72 4.98 12.03; Co61 8.67 0.73 11.97; Co62 7.41 2.88 12.37; Co63 6.20 4.95 11.98; Mo65 7.29 0.66 14.06; C66 6.25 4.06 13.93; C67 4.79 3.89 13.77; C68 4.47 2.55 14.17; C69 5.62 1.98 14.88; C70 6.74 2.87 14.66; H71 6.65 5.03 14.24; H72 4.07 4.73 13.95; H73 3.46 2.23 14.41; H74 5.41 1.55 15.86; H75 7.52 3.06 15.40; C76 8.90 0.24 15.77; C77 7.64 0.40 16.40; C78 6.79 -0.65 15.97; C79 7.52 -1.48 15.09; C80 8.83 -0.93 14.97; H81 9.76 0.88 15.87; H82 7.37 1.21 17.05; H83 5.76 -0.79 16.25; H84 7.16 -2.38 14.62; H85 9.65 -1.35 14.40; H86 3.69 -2.10 13.02; H87 8.66 1.77 13.32"}}, {"sort": "scission of one of its C–H bonds", "equation": "MoCp₂H₂ → C₁₀H₁₁Mo* + H*, by C–H scission", "reacting_bonds": {"where_the_path's_search_began": "at a C bonded to two C, one H and one Mo, with the molecule's H brought to a Co atom bonded to nine Co, and its C to a Co atom bonded to nine Co", "bonds_to_break": ["C67–H72"], "pairs_that_the_search_drew_together": ["H72–Co57", "C67–Co58"]}, "outcome": "One saddle was found on the path.", "values": [{"quantity": "barrier, from the bound molecule to the highest saddle", "eV": {"r²SCAN+rVV10": 0.39, "optB88-vdW": 0.55, "rev-vdW-DF2": 0.43, "RPBE": 0.44}, "agreement": "The slab's 3 methods with dispersion span 0.16 eV, or 41% of r²SCAN+rVV10's value."}, {"quantity": "energy of the highest saddle, from the reactants apart", "eV": {"r²SCAN+rVV10": -1.66, "optB88-vdW": -1.47, "rev-vdW-DF2": -1.63, "RPBE": 0.69}}, {"quantity": "reaction energy with all the products on the surface, from the reactants apart", "eV": {"r²SCAN+rVV10": -2.3, "optB88-vdW": -2.02, "rev-vdW-DF2": -2.19, "RPBE": 0.16}}], "notes": ["In the potential, 4 of the 28 paths that were found reached the product with no saddle."], "states": [{"state": "the saddle", "is": "a saddle", "energy_eV": -1.66, "lengths_Å": {"C67–H72": 1.58, "H72–Co57": 1.53, "C67–Co58": 2.04}, "imaginary_wavenumber_per_cm": 888, "bonded_neighbours_Å": {"Co57": "H72 1.53, C67 1.91, 9 Co at 2.40 to 2.64", "Co58": "C66 2.03, C67 2.04, 9 Co at 2.44 to 2.53, Mo65 2.83", "C67": "C68 1.47, C66 1.47, Co57 1.91, Co58 2.04", "H72": "Co57 1.53"}, "bader_charges_e": {"Co57": 0.04, "Co58": 0.09, "C67": -0.31, "H72": -0.09, "sum over the atoms from the gas": -0.69}, "moments_muB": {"cell": 114.14, "Co57": 1.19, "Co58": 1.3, "C67": -0.04, "H72": -0.01}, "work_function_eV": 3.02, "dipole_e_Å": 0.99, "other_bonds_since_the_reactants": "Co53–C66, Co53–H71, Co58–Mo65, Co58–C66, Co59–Mo65, Co59–H87, Co63–Mo65 and Co63–H86 formed, and Mo65–C66 and Mo65–C67 parted"}, {"state": "the path's end", "is": "a minimum", "energy_eV": -2.3, "lengths_Å": {"C67–H72": 2.74, "H72–Co57": 1.73, "C67–Co58": 2.0}, "bonded_neighbours_Å": {"Co57": "H72 1.73, C67 1.96, 9 Co at 2.39 to 2.64", "Co58": "C67 2.00, C66 2.02, 9 Co at 2.42 to 2.58, Mo65 2.85", "C67": "C68 1.46, C66 1.49, Co57 1.96, Co58 2.00", "H72": "Co57 1.73, Co60 1.75, Co56 1.77"}, "bader_charges_e": {"Co57": 0.21, "Co58": 0.09, "C67": -0.41, "H72": -0.37, "sum over the atoms from the gas": -1.03}, "moments_muB": {"cell": 114.32, "Co57": 1.51, "Co58": 1.31, "C67": -0.05, "H72": 0.0}, "work_function_eV": 3.0, "dipole_e_Å": 1.0, "other_bonds_since_the_reactants": "Co53–C66, Co53–H71, Co56–H72, Co57–C67, Co58–Mo65, Co58–C66, Co59–Mo65, Co59–H87 and 3 more formed, and Mo65–C66 and Mo65–C67 parted"}]}], "other_sorts_that_were_searched": [{"sort": "scission of its Mo–C₅H₅ bond", "equation": "MoCp₂H₂ → MoH₂(C₅H₅)* + C₅H₅*", "outcome": "The potential ranked it behind those above, so DFT didn't follow it."}], "rates": {"about": "Rates are by transition-state theory, from each named method's energies on r²SCAN+rVV10's structures, with a value for each temperature. The spread is the range of the methods' logarithms. rev-vdW-DF2 and optB88-vdW are close kin, so their agreement shows little. Gases are ideal, with their translation, rigid rotation, symmetry number and spin. Calculated vibrations are r²SCAN+rVV10's harmonic ones, of the whole molecule and of the surface's light atoms that it engages. A small imaginary one counts as real, and any under 50 cm⁻¹ is raised to that. Estimated vibrations come from a rule of ours, which turns a gas's rigid motions into soft vibrations and is fitted to calculated ones, so their prefactors are only typical ones. On 919 calculated states, most of them outside that fit, it misses the free energy's thermal part by 12% on average (about 13-fold in a rate at 280 °C), and by far more with bulky ligands, so it's shifted to match a like calculated state where there is one. Every site is taken to cover 0.2 nm², to match the calculated one, to ignore its neighbours and to trap each molecule that strikes it while it's empty. Desorption follows from that by detailed balance. “At once” marks a constant over kT/h, about 10¹³ s⁻¹, where this theory fails and no spread is given. A reaction's rate is how fast an unreacted site is converted for good, if that were its only reaction. A product can fall back until its by-product leaves, or until a further step uses it up, which is assumed to take a second. Only the time that a site spends unreacted is counted, so a rate can exceed that step's. An H atom that splits off an arriving molecule on a metal is assumed not to return. The rate includes the wait for a molecule, so it can't exceed the collisions, and methods that all reach that limit may still differ on the barrier. Tunnelling, other conformers and a weakly bound molecule's free gliding are left out, so the spread isn't the whole error. These are single steps on an ideal face, and not rates of growth.", "celsius": [150, 250, 350, 450], "gas_pressure_Pa": 10, "log10_collisions_with_a_site_per_second": [4.2, 4.2, 4.1, 4.1], "the_whole_molecule": {"vibrations": "calculated", "entropy_of_adsorption_J_per_mol_K_at_250_C_and_1_bar": -189, "desorption": {"log10_prefactor_per_second_at_250_C": 17.8, "arrhenius_activation_energy_eV_at_250_C": {"r²SCAN+rVV10": 2.13, "rev-vdW-DF2": 2.15, "optB88-vdW": 2.1}, "log10_rate_constant_per_second": {"r²SCAN+rVV10": [-7.6, -2.7, 0.6, 2.9], "rev-vdW-DF2": [-7.8, -2.9, 0.4, 2.8], "optB88-vdW": [-7.2, -2.4, 0.9, 3.1], "spread": [0.6, 0.5, 0.5, 0.3]}}, "log10_share_of_sites_taken_if_it_did_not_react": {"r²SCAN+rVV10": [0.0, 0.0, 0.0, 0.0], "rev-vdW-DF2": [0.0, 0.0, 0.0, 0.0], "optB88-vdW": [0.0, 0.0, 0.0, 0.0], "spread": [0.0, 0.0, 0.0, 0.0]}}, "reactions": [{"equation": "MoCp₂H₂ → MoH(C₅H₅)₂* + H*", "note": "By r²SCAN+rVV10 at 150 °C its H could return within a second, so its rate holds only if that H is carried off.", "vibrations": "calculated", "over_its_transition_state_from_the_bound_molecule": {"log10_prefactor_per_second_at_250_C": 12.9, "arrhenius_activation_energy_eV_at_250_C": {"r²SCAN+rVV10": 0.24, "rev-vdW-DF2": 0.32, "optB88-vdW": 0.41}, "log10_rate_constant_per_second": {"r²SCAN+rVV10": [10.0, 10.6, 10.9, 11.2], "rev-vdW-DF2": [9.1, 9.8, 10.3, 10.6], "optB88-vdW": [7.9, 8.9, 9.5, 10.0], "spread": [2.1, 1.7, 1.4, 1.2]}}, "log10_reverse_rate_constant_per_second": {"r²SCAN+rVV10": [8.8, 9.5, 10.0, 10.3], "rev-vdW-DF2": [8.9, 9.6, 10.0, 10.4], "optB88-vdW": [8.5, 9.2, 9.7, 10.1], "spread": [0.4, 0.4, 0.3, 0.3]}, "log10_chance_that_a_colliding_molecule_reacts_before_it_leaves": {"r²SCAN+rVV10": [0.0, 0.0, 0.0, 0.0], "rev-vdW-DF2": [0.0, 0.0, 0.0, 0.0], "optB88-vdW": [0.0, 0.0, 0.0, 0.0], "spread": [0.0, 0.0, 0.0, 0.0]}, "log10_rate_per_site_per_second_if_it_were_the_only_reaction": {"r²SCAN+rVV10": [4.2, 4.2, 4.1, 4.1], "rev-vdW-DF2": [4.2, 4.2, 4.1, 4.1], "optB88-vdW": [4.2, 4.2, 4.1, 4.1], "spread": [0.0, 0.0, 0.0, 0.0]}}, {"equation": "MoCp₂H₂ → C₁₀H₁₁Mo* + H*, by C–H scission", "note": "By r²SCAN+rVV10 at 250 °C its H could return within a second, so its rate holds only if that H is carried off.", "vibrations": "calculated and estimated", "over_its_transition_state_from_the_bound_molecule": {"log10_prefactor_per_second_at_250_C": 12.9, "log10_rate_constant_per_second": {"r²SCAN+rVV10": [9.2, 9.9, 10.4, 10.7], "rev-vdW-DF2": [8.6, 9.4, 10.0, 10.4], "optB88-vdW": [7.3, 8.3, 9.1, 9.6], "spread": [1.9, 1.6, 1.3, 1.1]}}, "log10_rate_per_site_per_second_if_it_were_the_only_reaction": {"r²SCAN+rVV10": [4.2, 4.2, 4.1, 4.1], "rev-vdW-DF2": [4.2, 4.2, 4.1, 4.1], "optB88-vdW": [4.2, 4.2, 4.1, 4.1], "spread": [0.0, 0.0, 0.0, 0.0]}}]}, "notes_on_the_results": {"doubts": ["The bound molecule comes within 2.6 Å of its periodic image, so its energy includes that contact.", "The bound molecule has a bond far longer than in the gas (Mo–C, by 74%), so it's only loosely called whole. Its binding, and the barriers that count from it, are those of a molecule that has already opened or partly come apart."]}, "run_times": ["placing of the adsorbate's starts, by geometry alone: 5 s on 4 vCPUs (Intel Xeon).", "relaxations with a learned potential, and not DFT, 2 runs (87 atoms): 2 to 26 s each on one shared H100.", "anneals by molecular dynamics, and relaxations with a learned potential, and not DFT, 3 runs (87 atoms): 24 to 58 s each on one shared H100.", "search for poses with the learned potential PET-MAD-S 1.6.0 and D3 (87 atoms): 1,011 s on 16 vCPUs (Intel Xeon).", "search for poses with the learned potential PET-OMat-S 1.0.0 and D3 (87 atoms): 729 s on 16 vCPUs (Intel Xeon).", "r²SCAN+rVV10 relaxation in our DFT code, with the learned potential PET-OMat choosing the steps, 10 runs (64 to 87 atoms): 362 to 1,584 s each on 16 vCPUs (AMD EPYC, Intel Xeon).", "r²SCAN+rVV10 single point in our DFT code, with a search for lower electronic states, 11 runs (64 to 87 atoms): 321 to 1,197 s each on 16 vCPUs (AMD EPYC, Intel Xeon).", "r²SCAN+rVV10 relaxation of a molecule in our DFT code, with the learned potential PET-MAD choosing the steps, 2 runs (23 atoms): 229 to 402 s each on 8 vCPUs (AMD EPYC).", "r²SCAN+rVV10 single point of a molecule in our DFT code, with a search for lower electronic states (23 atoms): 94 s on 8 vCPUs (Intel Xeon).", "search for the step's paths with the learned potential PET-OMat and D3(BJ), 3 runs (87 atoms): 1,249 to 2,846 s each on 32 vCPUs (AMD EPYC, Intel Xeon).", "r²SCAN+rVV10 search for saddles and their ends in our DFT code, with the learned potential PET-OMat choosing the steps, 2 runs (87 atoms): 1,892 to 7,563 s each on 32 vCPUs (AMD EPYC, Intel Xeon).", "r²SCAN+rVV10 search for saddles and their ends in our DFT code, with the learned potential PET-OMat choosing the steps, 2 runs (87 atoms): 3,973 to 24,155 s each on 16 vCPUs (AMD EPYC, Intel Xeon).", "rev-vdW-DF2 single point of a molecule in our DFT code, with a search for lower electronic states (23 atoms): 65 s on 8 vCPUs (Intel Xeon).", "optB88-vdW single point of a molecule in our DFT code, with a search for lower electronic states (23 atoms): 69 s on 8 vCPUs (Intel Xeon).", "RPBE single point of a molecule in our DFT code, with a search for lower electronic states (23 atoms): 42 s on 8 vCPUs (Intel Xeon).", "rev-vdW-DF2 single point in our DFT code, with a search for lower electronic states, 3 runs (64 to 87 atoms): 133 to 1,194 s each on 16 vCPUs (AMD EPYC, Intel Xeon).", "optB88-vdW single point in our DFT code, with a search for lower electronic states, 3 runs (64 to 87 atoms): 136 to 329 s each on 16 vCPUs (AMD EPYC).", "RPBE single point in our DFT code, with a search for lower electronic states, 3 runs (64 to 87 atoms): 131 to 184 s each on 16 vCPUs (AMD EPYC).", "rev-vdW-DF2 single points on 3 structures in our DFT code, with a search for lower electronic states, 2 runs (87 atoms): 633 to 1,053 s each on 16 vCPUs (AMD EPYC, Intel Xeon).", "optB88-vdW single points on 3 structures in our DFT code, with a search for lower electronic states, 2 runs (87 atoms): 641 to 961 s each on 16 vCPUs (AMD EPYC, Intel Xeon).", "RPBE single points on 3 structures in our DFT code, with a search for lower electronic states, 2 runs (87 atoms): 514 to 917 s each on 16 vCPUs (AMD EPYC, Intel Xeon).", "r²SCAN+rVV10 force constants by finite differences in our DFT code, 21 runs (64 to 87 atoms): 673 to 7,168 s each on 16 vCPUs (AMD EPYC, Intel Xeon).", "r²SCAN+rVV10 force constants by finite differences in our DFT code (23 atoms): 921 s on 8 vCPUs (AMD EPYC)."]}